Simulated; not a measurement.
{"formula": "Ga3AlBr6", "space_group": "Cmc2_1", "property": "orbital make-up of the electronic states", "method": {"name": "r²SCAN+rVV10, with Löwdin's projections of the states", "program": "our DFT code", "known_error": "In our tests on 61 crystals, our DFT code and VASP agreed within 0.05 eV on a centre and 1 point on a share nine times in ten, but another choice of orbitals often changes a share by 10 to 60% of itself, and typically moves a centre by 0.1 eV, or by 0.3 for an early metal's d and 0.7 for a metal's p."}, "notes": ["Our DFT code projects the states on free atoms' orbitals, made orthogonal by Löwdin's method, and our own script averages over energy, so counts and shares are approximate.", "A shell's centre is the mean energy of the middle 80% of its filled states, over all its element's atoms, and its marks are the means around their 10% and 90% points. Its count includes its share of the bonds, so a formally empty shell has one too.", "Energies are from the valence-band top, and states are counted down to −17 eV. A shell may have gaps between its marks, so its centre is a mean and needn't be a level. Weight in a distant band can pull a mark far out, and the centre too.", "The shares of the highest filled and the lowest empty state are means over any states that are degenerate with them. Those within 0.3 eV can differ, since a flatter band nearby can outweigh that state.", "The rest of the states lies in shells that aren't named, such as most elements' outer s, or in no orbital, as between the atoms.", "These states are calculated without spin–orbit coupling, which would split Br 4p.", "The remaining notes are on the crystal's structure and ground state.", "The gap of a halide in r²SCAN+rVV10 is typically 25 to 35% too narrow, by our tests."], "caution": "The crystal's structure or ground state is in some doubt; see the notes after the results.", "values": {"filled_shells": {"Ga 4s": {"electrons_per_atom": 1.9, "centre_eV": -2.93, "lower_mark_eV": -5.2, "upper_mark_eV": -0.2}, "Ga 4p": {"electrons_per_atom": 0.9, "centre_eV": null, "lower_mark_eV": null, "upper_mark_eV": -0.7}, "Al 3p": {"electrons_per_atom": 1.6, "centre_eV": null, "lower_mark_eV": null, "upper_mark_eV": -2.9}, "Br 4p": {"electrons_per_atom": 5.3, "centre_eV": -2.42, "lower_mark_eV": -4.5, "upper_mark_eV": -1.0}}, "shares_within_0.3_eV_of_the_valence_band_top_percent": {"Br 4p": 50, "Ga 4s": 41, "Ga 4p": 7, "Al 3p": 1, "the rest": 1}, "shares_within_0.3_eV_of_the_conduction_band_bottom_percent": {"Ga 4p": 73, "Br 4p": 6, "Al 3p": 2, "Ga 4s": 2, "the rest": 17}, "shares_of_the_highest_filled_state_percent": {"Br 4p": 49, "Ga 4s": 42, "Ga 4p": 7, "Al 3p": 1, "the rest": 1}, "shares_of_the_lowest_empty_state_percent": {"Ga 4p": 73, "Ga 4s": 4, "Br 4p": 4, "Al 3p": 3, "the rest": 16}}, "structure": {"cell": {"a": 11.437, "b": 15.87, "c": 7.035}, "sites": [["Ga", "4a", 0, 0.0853, 0], ["Ga", "8b", 0.18, 0.4162, 0.0773], ["Al", "4a", 0, 0.279, 0.5994], ["Br", "4a", 0, 0.2437, 0.2839], ["Br", "4a", 0, 0.4256, 0.6166], ["Br", "8b", 0.1644, 0.2308, 0.7576], ["Br", "8b", 0.1773, 0.031, 0.2877]], "relaxed_in": "r²SCAN+rVV10", "starting_structure": "a calculated one from the Alexandria database"}, "ground_state": {"method": "r²SCAN+rVV10", "program": "our DFT code", "energy_above_hull_meV_per_atom": 90, "magnetic_order": "none"}, "notes_on_the_results": {"notes": ["Part of Ga 4p lies far down, among the s bands, which pull its lower mark down to −14.6 eV, and can pull its centre too, which comes out at −3.98 eV, so neither is given as a value.", "Part of Al 3p lies far down, among the s bands, which pull its lower mark down to −14.8 eV, and can pull its centre too, which comes out at −7.33 eV, so neither is given as a value.", "The remaining notes are on the crystal's structure and ground state.", "The crystal's relaxation moved far from the starting structure."]}, "run_times": {"this_property": ["Our DFT code, r²SCAN+rVV10 single point with density of states (20 atoms, 36 k-points, 288-point k-mesh for the density of states): 2.2 min on 16 vCPUs (Intel Xeon)."]}}